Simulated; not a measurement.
{"formula": "RbK2Tl3I6", "space_group": "C2/m", "property": "refractive index and optical absorption", "method": {"name": "r²SCAN+rVV10 by independent particles, moved to HSE06's gap, without excitons, local fields, phonons or spin–orbit coupling", "program": "dft", "known_error": "In our tests on 54 crystals with direct gaps over 1.2 eV, it missed the refractive index measured below the gap by 3% on average, while Abbe numbers were about a quarter too high, and absorption near the edge was often only half the measured."}, "notes": ["If p, d or f levels of Tl and I form a band edge, spin–orbit coupling mixes them, which can shrink the spread between polarisations.", "The onsets share the error of HSE06's gap. In our tests on ten halides of Tl or Pb, HSE06 without spin–orbit coupling missed the measured gap by 0.3 eV on average, either way.", "In our tests on five halides of Tl or Pb, HSE06's gap with the coupling was 0.4 to 1.0 eV narrower than the measured one.", "Coordinates of k are in the reciprocal axes of the conventional cell.", "The remaining notes are on the crystal's structure and ground state.", "Without spin–orbit coupling, the gap in r²SCAN+rVV10 of a halide of Tl or Pb is typically about 10% too narrow.", "With spin–orbit coupling a gap in r²SCAN+rVV10 is usually too narrow, so it needn't be nearer the real one than the gap without."], "caution": "Some of these results are doubtful; see the notes after them.", "structure": {"cell": {"a": 21.715, "b": 4.965, "c": 9.985, "beta": 103.53}, "sites": [["Rb", "2a", 0, 0, 0], ["K", "4i", 0.3321, 0, 0.6644], ["Tl", "2c", 0, 0, 0.5], ["Tl", "4i", 0.3346, 0, 0.1674], ["I", "4i", 0.1667, 0, 0.5841], ["I", "4i", 0.1707, 0, 0.0873], ["I", "4i", 0.4978, 0, 0.7414]], "relaxed_in": "r²SCAN+rVV10", "starting_structure": "a calculated one from the Alexandria database"}, "values": {"refractive_index_at_long_wavelengths": 2.0, "electronic_permittivity": 4.01, "refractive_index_at_589_nm": 2.09, "birefringence_at_long_wavelengths": 0.006, "birefringence_at_589_nm": 0.009, "abbe_number": 16, "onset_of_direct_absorption_at_1_per_μm_eV": 4.01, "onset_above_band_gap_eV": 0.24, "onset_of_direct_absorption_at_10_per_μm_eV": 4.5, "direct_absorption_at_589_nm_per_μm": 0, "efficiency_of_an_ideal_solar_cell_0.5_μm_thick_by_direct_absorption_percent": 0.1}, "ground_state": {"method": "r²SCAN+rVV10", "program": "dft", "energy_above_hull_meV_per_atom": 17, "magnetic_order": "none"}, "notes_on_the_results": {"notes": ["Every transition is moved up by 0.40 eV, which makes the least direct gap 3.77 eV, as in HSE06. That is also its band gap.", "The transition across r²SCAN+rVV10's least direct gap, at the zone-boundary point k = (1, 0, −0.5), is allowed: its Kane energy 2|p|²/m is 1.04 eV, as a mean over polarisations.", "Some polarisation reaches 1 per μm at 3.81 eV, and at 4.26 eV all of them do, a spread of 0.45 eV. The first polarisation lies at 35° from c and the last at 51° from a, 88° apart.", "Up to 11 eV, the mean ε₂, smoothed by 0.1 eV, has peaks of 10 at 5.6 eV, 8.2 at 6.3 eV and 2.8 at 9.8 eV.", "Spin–orbit coupling, which is left out, narrows the least direct gap by 0.38 eV, and may move the onsets by as much."]}, "run_times": {"this_property": ["HSE06 single point with band energies (12 atoms, 15 k-points, bands at 6 k-points): 16 s on 16 vCPUs (AMD EPYC).", "r²SCAN+rVV10 single point with independent-particle optics (12 atoms, 36 k-points, 171 bands, k·p interpolation between the k-points): 2.2 min on 4 vCPUs (Intel Xeon).", "r²SCAN+rVV10 single point with independent-particle optics (12 atoms, 36 k-points, 1 k-point for the optics, 33 empty bands): 74 s on 4 vCPUs (Intel Xeon).", "Together these used 18 vCPU-minutes."]}}